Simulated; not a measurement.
{"formula": "CdRhF6", "space_group": "R-3", "property": "magnetic ordering temperature, exchange couplings and magnons", "method": {"name": "r²SCAN fit to collinear orders' energies, with a classical Monte Carlo", "program": "The DFT code and UppASD 6.0.2", "known_error": "On insulators in our tests, it came within a quarter of the measured ordering temperature for 8 of 17, and was mostly too high."}, "notes": ["These values belong to the calculated collinear order, which may well not be the real one, and another order would have others.", "The couplings are from the energies of collinear orders, with the relaxed crystal held. 18 runs were made, in cells of up to 32 atoms. The k-meshes have 48 to 98 points.", "The model leaves out anisotropy, which can hold a collinear order against a small gain.", "The Curie–Weiss temperature is much rougher than an ordering temperature, and can have the wrong sign where couplings compete.", "A coupling's neighbours are the number of such pairs that an atom of its first site has, on average.", "With the same couplings, quantum spins S would have mean-field and Curie–Weiss temperatures (S + 1)/S times as large as these classical ones.", "The remaining notes are on the crystal's structure and ground state.", "r²SCAN can choose the wrong magnetic order, or give one to a crystal that really has none."], "caution": "Some of these results are doubtful; see the notes after them.", "structure": {"cell": {"a": 5.123, "c": 14.452}, "sites": [["Cd", "3a", 0, 0, 0], ["Rh", "3b", 0, 0, 0.5], ["F", "18f", 0.0091, 0.3073, 0.4222]], "relaxed_in": "r²SCAN", "starting_structure": "a calculated one from the Materials Project"}, "values": {"curie_temperature_K": null, "mean_field_temperature_K": null, "curie_weiss_temperature_K": -0.26, "model_keeps_the_order": false, "magnon_bandwidth_meV": null, "mean_spins_with_what_they_induce_μB": {"Rh": 1.0}, "chief_couplings": [{"pair": "Rh–Rh", "distance_Å": 5.12, "neighbours": 6, "J_meV": -0.04}, {"pair": "Rh–Rh", "distance_Å": 5.65, "neighbours": 6, "J_meV": 0.04}, {"pair": "Rh–Rh", "distance_Å": 7.63, "neighbours": 6, "J_meV": -0.02}, {"pair": "Rh–Rh", "distance_Å": 8.87, "neighbours": 6, "J_meV": 0.0}, {"pair": "Rh–Rh", "distance_Å": 9.19, "neighbours": 6, "J_meV": 0.0}]}, "ground_state": {"method": "r²SCAN", "program": "dft", "energy_above_hull_meV_per_atom": 0, "magnetic_order": "ferromagnetic", "kind_of_order_is_decided_in_this_method": false}, "notes_on_the_results": {"notes": ["They are fitted to E = −Σ J e·e over pairs of unit vectors, so a positive J favours parallel spins. There are 6 couplings, out to 9.2 Å, which take in those of longer bonds. Of the couplings, 1 is too small to tell from none, and taken as none. The fit misses the energies by 0.00 meV per spin, where those energies span 0.34 meV per spin. One of the orders lies 0.17 meV per spin below the calculated order.", "All of one atom's couplings add up to: Rh −0.07 meV.", "Cooled in UppASD, the model ends in another collinear order, 0.16 meV per spin below this order. In that state the Rh–Rh pairs at 5.12 Å that are parallel in this order have a mean cosine of −0.33, and the Rh–Rh pairs at 7.63 Å that are parallel in this order have a mean cosine of −1.00.", "In a classical Monte Carlo (UppASD) the cooled state orders at 0.58 K, against 1.0 K in mean field. Since that state isn't the collinear order that was calculated, neither of its temperatures is given as a value.", "The remaining notes are on the crystal's structure and ground state.", "The magnetic order is undecided, since the lowest states are too close to rank with confidence.", "The gap depends on the order: in r²SCAN and on the same k-points, another state, with opposed spins and no net moment, has a gap that is 0.07 eV wider.", "Without a U, the gap in r²SCAN of a compound with moments on an open d shell can be several times too narrow.", "The ground state leaves out spin–orbit coupling, which is strong on Rh, and can change or remove the moments, and with them the order and any gap."]}, "run_times": {"this_property": ["r²SCAN single point, 2 runs (16 atoms, 98 k-points, spin-polarised): 14 to 15 s each on 4 vCPUs (AMD EPYC).", "r²SCAN single point, 16 runs (spin-polarised): from 11 s (16 atoms, 80 k-points) to 42 s (32 atoms, 48 k-points) on 16 vCPUs, summing to 5.5 min.", "UppASD, classical Heisenberg Monte Carlo temperature scan with the model's ground state (1 spin and 15 couplings per cell, supercells of some thousands of spins): 34 s on 16 vCPUs (AMD EPYC).", "Together these used 98 vCPU-minutes."]}}